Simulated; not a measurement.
{"formula": "K3ErCl6", "space_group": "P2_1/c", "property": "band gap", "method": {"name": "HSE06, without phonons or spin–orbit coupling", "program": "our DFT code"}, "notes": ["Real 4f levels can lie within the gap, and absorb light below it.", "The remaining notes are on the crystal's structure and ground state.", "Er is calculated as trivalent, with its 4f electrons held in the core, so their moment and levels are left out. Its PAW file is pslibrary's, regenerated with an added f projector that was set by agreement with VASP."], "values": {"band_gap_eV": 6.7, "gap_type": "direct", "valence_top_at": "Γ", "conduction_bottom_at": "Γ", "least_direct_gap_eV": 6.7}, "structure": {"cell": {"a": 12.921, "b": 7.667, "c": 12.316, "beta": 110.34}, "sites": [["K", "4e", 0.1099, 0.0454, 0.3745], ["K", "4e", 0.3146, 0.0524, 0.7668], ["K", "4e", 0.321, 0.5814, 0.6083], ["Er", "2a", 0, 0, 0], ["Er", "2d", 0.5, 0, 0.5], ["Cl", "4e", 0.1024, 0.0274, 0.8541], ["Cl", "4e", 0.1065, 0.7049, 0.0777], ["Cl", "4e", 0.1552, 0.1706, 0.1518], ["Cl", "4e", 0.3324, 0.6988, 0.8889], ["Cl", "4e", 0.3549, 0.2325, 0.5018], ["Cl", "4e", 0.4998, 0.6334, 0.1959]], "relaxed_in": "r²SCAN+rVV10", "starting_structure": "a measured one from the Crystallography Open Database"}, "ground_state": {"method": "r²SCAN+rVV10", "program": "our DFT code", "energy_above_hull_meV_per_atom": 3, "band_gap_eV": 5.89, "magnetic_order_without_4f_moments": "none"}, "notes_on_the_results": {"on_the_method": {"known_error": "In our tests on 19 halides to which it gave over 6 eV, HSE06 was 2 eV narrower than the measured gap on average."}}, "run_times": {"this_property": ["Our DFT code, HSE06 single point with band energies (40 atoms, 9 k-points, bands at 7 k-points): 8.3 min on 32 vCPUs (AMD EPYC)."]}}